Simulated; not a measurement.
{"formula": "TlAgSeO4", "space_group": "I-4", "property": "electric field gradients and quadrupole couplings", "method": {"name": "r²SCAN", "program": "dft", "known_error": "In our tests on 74 crystals, 83 quadrupole couplings of various elements lay typically 10% from the measured ones, and within 25% four times in five, though small ones can be far off."}, "notes": ["The gradients are for atoms at rest. Vzz is the tensor's principal value of largest size. A coupling is the size of eQVzz/h, for the isotope's tabulated quadrupole moment Q (Stone, IAEA, INDC(NDS)-0833, 2021).", "Spin–orbit coupling is left out, which can move the gradients at and beside Tl. In our tests it moved some heavy elements' by next to nothing, and Bi's in Bi₂Se₃ by over half.", "We haven't compared a gradient at Tl with measurement, so the known error doesn't cover it.", "The remaining notes are on the crystal's structure and ground state.", "r²SCAN puts Cu's and Ag's filled d levels too high, so such a compound's gap is typically 0.8 to 1.5 eV too narrow, and can close.", "With spin–orbit coupling a gap in r²SCAN is usually too narrow, so it needn't be nearer the real one than the gap without."], "caution": "The crystal's structure or ground state is in some doubt; see the notes after the results.", "values": {"sites": {"Tl": {"Vzz_1e21_V_per_m2": 3.43, "asymmetry": 0.0}, "Ag": {"Vzz_1e21_V_per_m2": 14.8, "asymmetry": 0.0}, "Se": {"Vzz_1e21_V_per_m2": 0.49, "asymmetry": 0.0}, "O": {"Vzz_1e21_V_per_m2": 17.0, "asymmetry": 0.19, "Vzz_axis": "towards a neighbouring Se", "isotope": "17O", "quadrupole_coupling_size_MHz": 10.6, "highest_NQR_line_MHz": 3.14}}}, "structure": {"cell": {"a": 6.492, "c": 6.206}, "sites": [["Tl", "2a", 0, 0, 0], ["Ag", "2b", 0, 0, 0.5], ["Se", "2c", 0, 0.5, 0.25], ["O", "8g", 0.1201, 0.3263, 0.3996]], "relaxed_in": "r²SCAN", "starting_structure": "a calculated one from the Alexandria database"}, "ground_state": {"method": "r²SCAN", "program": "dft", "energy_above_hull_meV_per_atom": 44, "magnetic_order": "none"}, "notes_on_the_results": {"notes": ["By Löwdin's projections, O's p orbital along the axis of Vzz holds 1.37 electrons, and the two across it 1.79 each on average. These counts move charge from anions to cations, so they compare only between sites with like neighbours, and to about 0.03 electron. In our tests such counts followed large changes of a gradient, but not always those of about 10%.", "The remaining notes are on the crystal's structure and ground state.", "The crystal's relaxation moved far from the starting structure."]}, "run_times": {"this_property": ["r²SCAN single point with electric field gradients (7 atoms, 288 k-points): 16 s on 4 vCPUs (Intel Xeon).", "r²SCAN single point (7 atoms, 288 k-points): 20 s on 4 vCPUs (Intel Xeon).", "Together these used 2.4 vCPU-minutes."]}}